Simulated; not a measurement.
{"formula": "LaAlWO6", "space_group": "P312", "property": "Pockels effect", "method": {"name": "r²SCAN perturbation theory for χ⁽²⁾, the Raman tensors, the Born charges and the vibrations at Γ, in a clamped cell at 0 K and at low optical frequency", "program": "The DFT code, with our own scripts for combining those by Veithen, Gonze and Ghosez's formula", "known_error": "In our tests on ten bulk crystals with gaps over 1.5 eV in r²SCAN, a main entry was typically 16% from the measured one and 0.6 to 1.3 times it, but three or four times off against films of AlN and GaN, and other entries were rougher."}, "notes": ["r is in Voigt's notation, with x along a and z along c. Symmetry gives the entries that aren't listed, and all change sign in the inverted crystal.", "Each largest value is over all polarisations of the light and directions of the field. The field's sense, which isn't given, is the one that makes r positive, and its parts' signs follow that.", "A field E changes the refractive index n by −n³rE/2.", "The values leave out spin–orbit coupling.", "The remaining notes are on the crystal's structure and ground state.", "In a wide-gap oxide of Ti, V, Nb, Ta, Mo or W, the gap in r²SCAN is typically 0 to 15% below the measured edge of absorption, by our tests."], "values": {"largest_r_pm_per_V": 6.08, "largest_n3r_pm_per_V": 52.3, "largest_n3r_over_the_permittivity_along_the_field_pm_per_V": 2.2, "of_the_largest_r": {"light_polarised": "along a", "field": "at θ = 90° from z and φ = 90° from x", "electrons_part_pm_per_V": 0.93, "ions_part_pm_per_V": 5.14, "clamped_permittivity_along_the_field": 23.8, "vibrations_that_give_most": [{"frequency_cm-1": 109, "part_pm_per_V": 1.89, "kinetic_energy": "67% on La, 16% on O and 15% on W"}, {"frequency_cm-1": 273, "part_pm_per_V": 1.04, "kinetic_energy": "77% on O and 22% on W"}, {"frequency_cm-1": 449, "part_pm_per_V": 0.9, "kinetic_energy": "67% on Al and 33% on O"}]}, "r_pm_per_V": {"r22": 6.08, "r41": -0.22}, "electrons_parts_pm_per_V": {"r22": 0.93, "r41": 0.0}, "ions_parts_pm_per_V": {"r22": 5.14, "r41": -0.22}, "refractive_indices_for_light_polarised": {"across c": 2.048, "along c": 2.009}}, "structure": {"cell": {"a": 5.065, "c": 5.185}, "sites": [["La", "1a", 0, 0, 0], ["Al", "1d", "1/3", "2/3", 0.5], ["W", "1f", "2/3", "1/3", 0.5], ["O", "6l", 0.002, 0.3804, 0.7057]], "relaxed_in": "r²SCAN", "starting_structure": "a calculated one from the Alexandria database"}, "ground_state": {"method": "r²SCAN", "program": "dft", "energy_above_hull_meV_per_atom": 41, "magnetic_order": "none"}, "notes_on_the_results": {"notes": ["The electrons' response keeps r²SCAN's own gap, which is about 3.5 eV on its k-mesh, though a mesh can miss the band edges. The cell is clamped, as above its acoustic resonances, so the part that a piezoelectric strain adds is left out.", "The product n³r is largest for about the same light and field as r.", "The ratio of n³r to the clamped permittivity along the field is largest for about the same light and field as r."]}, "run_times": {"this_property": ["r²SCAN DFPT Raman tensors and χ⁽²⁾ with their ground state (9 atoms, 3×3×3 k-mesh, 4×4×4 k-mesh for the density and further k-points of its own for the field's response): 52 s on 16 vCPUs (Intel Xeon).", "r²SCAN DFPT Γ-point phonons, permittivity and Born charges with their ground state (9 atoms, 96 k-points, further k-points of its own for the field's response): 13 s on 16 vCPUs (AMD EPYC).", "Together these used 17 vCPU-minutes."]}}